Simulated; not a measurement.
{"material": "amorphous Co₆₅B₂₉Nb₆", "nominal_atomic_percent": {"B": 29.0, "Co": 65.0, "Nb": 6.0}, "how_its_cells_were_made": "The learned potential PET-OMat-S 1.0 cooled 4 melts of about 100 atoms (starting temperature 2600 to 2700 K) at 71 to 75 K/ps, with its pressure corrected to DFT's, to 45% of their starting temperature, and then to 300 K in a few ps. VASP, in r²SCAN at one k-point, with collinear spin from a ferromagnetic start, then relaxed each glass's atoms and volume at 0 K. So fast a quench leaves more disorder than a real glass has, and the composition may really crystallise or unmix.", "cell": "Number 2 of 4. One cell's values scatter about the glass's.", "atoms_in_the_cell": {"B": 29, "Co": 65, "Nb": 6}, "structure": {"method": "A learned potential's quench, relaxed in r²SCAN by VASP.", "cubic_cell_side_angstrom": 9.855, "positions_angstrom": {"B": [[2.28, 3.75, 6.67], [0.48, 7.04, 7.38], [9.51, 6.85, 5.73], [7.13, 1.91, 3.12], [3.08, 3.63, 2.63], [6.19, 3.88, 0.85], [2.44, 2.15, 5.56], [2.28, 6.02, 4.12], [7.7, 7.75, 2.28], [9.56, 0.88, 5.24], [6.81, 8.28, 3.85], [6.48, 0.91, 6.27], [0.03, 3.93, 4.8], [1.91, 5.19, 9.83], [8.62, 4.53, 3.74], [6.34, 7.13, 6.7], [3.87, 9.3, 7.62], [9.2, 2.27, 8.67], [5.88, 5.21, 2.43], [5.43, 1.31, 2.53], [4.35, 5.98, 8.24], [5.13, 2.92, 7.87], [0.68, 4.11, 0.67], [6.5, 0.47, 9.51], [0.72, 9.51, 0.03], [7.95, 5.58, 9.18], [5.28, 7.7, 0.56], [3.09, 8.79, 5.96], [5.47, 8.93, 9.0]], "Co": [[4.23, 3.14, 6.05], [1.04, 3.53, 8.51], [3.35, 5.43, 5.89], [9.01, 1.25, 2.43], [3.58, 4.16, 8.27], [6.25, 4.44, 8.84], [2.5, 9.56, 3.92], [3.6, 2.08, 3.91], [2.69, 0.06, 9.74], [7.51, 6.15, 3.4], [7.74, 7.6, 5.42], [6.06, 6.92, 8.66], [5.08, 9.82, 0.98], [4.05, 5.35, 3.35], [8.27, 6.53, 7.48], [0.11, 5.7, 8.98], [7.09, 9.69, 2.47], [3.79, 7.84, 9.16], [1.91, 8.58, 7.8], [6.67, 2.95, 6.54], [1.9, 5.2, 2.09], [0.69, 5.12, 6.47], [5.61, 5.2, 6.78], [9.47, 8.13, 8.94], [5.3, 0.82, 7.84], [0.19, 3.59, 2.61], [3.68, 7.57, 4.3], [8.57, 0.6, 9.82], [0.56, 2.61, 6.22], [6.79, 1.87, 1.15], [3.93, 0.69, 5.81], [9.33, 8.66, 1.42], [8.47, 1.43, 6.9], [7.1, 2.23, 8.72], [5.81, 1.65, 4.57], [8.57, 3.97, 7.64], [0.71, 1.87, 0.58], [0.52, 0.68, 8.18], [7.51, 3.82, 2.37], [1.6, 7.5, 2.85], [5.56, 7.36, 2.49], [1.63, 7.41, 5.58], [1.03, 1.71, 3.87], [7.73, 0.16, 4.88], [9.57, 8.82, 6.53], [2.05, 3.96, 4.46], [2.3, 6.19, 8.09], [5.63, 8.97, 5.63], [8.13, 5.12, 5.61], [8.55, 3.76, 0.23], [6.87, 5.97, 0.93], [1.51, 0.3, 5.9], [0.27, 5.82, 4.07], [4.78, 2.41, 9.77], [5.02, 3.25, 2.3], [3.43, 8.32, 1.78], [8.37, 2.61, 4.58], [4.27, 7.38, 6.83], [2.65, 3.28, 0.61], [7.17, 8.44, 0.4], [3.27, 1.34, 1.84], [1.36, 0.01, 1.97], [4.79, 9.51, 3.49], [5.64, 6.57, 4.86], [1.6, 7.43, 0.37]], "Nb": [[2.82, 1.73, 7.89], [9.57, 8.64, 3.9], [4.18, 5.49, 0.7], [9.33, 6.11, 1.52], [7.39, 9.06, 7.65], [6.03, 4.1, 4.45]]}}, "density": {"method": "The volume that VASP's r²SCAN gave after the learned potential's quench.", "known_error": "Against 31 measured amorphous metals it was 3% high on average, and its root-mean-square error in a change was 9%.", "g_per_cm3": 8.16}}